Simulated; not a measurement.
{"formula": "Bi4V2O11", "space_group": "P2_1", "property": "orbital make-up of the electronic states", "method": {"name": "r²SCAN, with Löwdin's projections of the states", "program": "our DFT code", "known_error": "In our tests on 61 crystals, our DFT code and VASP agreed within 0.05 eV on a centre and 1 point on a share nine times in ten, but another choice of orbitals often changes a share by 10 to 60% of itself, and typically moves a centre by 0.1 eV, or by 0.3 for an early metal's d and 0.7 for a metal's p."}, "notes": ["Our DFT code projects the states on free atoms' orbitals, made orthogonal by Löwdin's method, and our own script averages over energy, so counts and shares are approximate.", "A shell's centre is the mean energy of the middle 80% of its filled states, over all its element's atoms, and its marks are the means around their 10% and 90% points. Its count includes its share of the bonds, so a formally empty shell has one too.", "What a shell has below the lowest energy that is counted, as in the 2s bands of N, O and F, is left out, so its count can be short.", "Energies are from the valence-band top, and states are counted down to −12 eV, or −17 for Bi 6s. A shell may have gaps between its marks, so its centre is a mean and needn't be a level. Weight in a distant band can pull a mark far out, and the centre too.", "The shares of the highest filled and the lowest empty state are means over any states that are degenerate with them. Those within 0.3 eV can differ, since a flatter band nearby can outweigh that state.", "The rest of the states lies in shells that aren't named, such as most elements' outer s, or in no orbital, as between the atoms. Most metals' empty p shells aren't projected on, so their neighbours' counts and shares take in part of that weight.", "These states are calculated without spin–orbit coupling, which would split Bi 6p."], "caution": "The crystal's structure or ground state is in some doubt; see the notes after the results.", "structure": {"cell": {"a": 6.972, "b": 9.634, "c": 8.736, "beta": 101.51}, "sites": [["Bi", "2a", 0.0455, 0, 0.3201], ["Bi", "2a", 0.2067, 0.8703, 0.7497], ["Bi", "2a", 0.2935, 0.6402, 0.4564], ["Bi", "2a", 0.4469, 0.6219, 0.0045], ["V", "2a", 0.0514, 0.2229, 0.9678], ["V", "2a", 0.2619, 0.2318, 0.5887], ["O", "2a", 0.0202, 0.273, 0.1505], ["O", "2a", 0.0605, 0.1244, 0.5672], ["O", "2a", 0.1105, 0.3623, 0.8656], ["O", "2a", 0.1613, 0.6547, 0.1288], ["O", "2a", 0.177, 0.4015, 0.5652], ["O", "2a", 0.2318, 0.0977, 0.9918], ["O", "2a", 0.2522, 0.6563, 0.6954], ["O", "2a", 0.2438, 0.8541, 0.4588], ["O", "2a", 0.3731, 0.1904, 0.4407], ["O", "2a", 0.438, 0.8308, 0.9384], ["O", "2a", 0.4313, 0.1835, 0.7509]], "relaxed_in": "r²SCAN", "starting_structure": "a calculated one from the Alexandria database"}, "values": {"filled_shells": {"Bi 6s": {"electrons_per_atom": 1.7, "centre_eV": -7.87, "lower_mark_eV": -9.6, "upper_mark_eV": -1.0}, "Bi 6p": {"electrons_per_atom": 1.3, "centre_eV": -3.28, "lower_mark_eV": -4.8, "upper_mark_eV": -0.9}, "V 3d": {"electrons_per_atom": 3.0, "centre_eV": -3.52, "lower_mark_eV": -4.7, "upper_mark_eV": -1.9}, "O 2p": {"electrons_per_atom": 4.9, "centre_eV": -2.39, "lower_mark_eV": -4.7, "upper_mark_eV": -0.7}}, "shares_within_0.3_eV_of_the_valence_band_top_percent": {"O 2p": 74, "Bi 6s": 13, "Bi 6p": 8, "V 3d": 2, "the rest": 3}, "shares_within_0.3_eV_of_the_conduction_band_bottom_percent": {"V 3d": 64, "O 2p": 21, "Bi 6p": 12, "the rest": 4}, "shares_of_the_highest_filled_state_percent": {"O 2p": 75, "Bi 6s": 14, "Bi 6p": 6, "V 3d": 2, "the rest": 3}, "shares_of_the_lowest_empty_state_percent": {"V 3d": 63, "O 2p": 19, "Bi 6p": 15, "the rest": 3}}, "ground_state": {"method": "r²SCAN", "program": "our DFT code", "energy_above_hull_meV_per_atom": 58, "magnetic_order": "none"}, "notes_on_the_results": {"notes": ["The remaining notes are on the crystal's structure and ground state.", "Such an estimate is often off by about 10 meV per atom. The estimate rests on a structure that a learned potential relaxed, and DFT didn't.", "Another structure of this formula, one from the Materials Project in space group P2_1/c, lies 52 meV per atom below the crystal.", "Without spin–orbit coupling, a wide gap in r²SCAN of an oxide of Bi is typically within about 10% of the measured edge of absorption."]}, "run_times": {"this_property": ["Our DFT code, r²SCAN single point with density of states (34 atoms, 36 k-points, 336-point k-mesh for the density of states): 3.2 min on 16 vCPUs (AMD EPYC)."]}}